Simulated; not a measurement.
{"material": "AlN with In on 33.3% of the cation sites, as a (0001) film at +2% biaxial strain", "wanted": "its permittivity, stiffness and piezoelectric constants", "series": ["AlN with 16 X on cation sites, in a cell of 48 formula units, as a film at +2% strain: the element X changes", "AlN with n In on cation sites, in a cell of 48 formula units, as a film at +2% strain: the number n changes", "AlN with 16 In on cation sites, in a cell of 48 formula units, as a film: the strain changes"], "method": "Plane-wave PAW DFT in our DFT code, at 0 K, in a neutral periodic cell of 48 formula units, Al32In16N48, with a smooth cutoff centred at 570 eV (510 in HSE06). Structures were searched with the learned potential PET-MAD, and relaxed on the forces of r²SCAN+rVV10. The cations are in one fixed quasi-random arrangement. The film is a bulk cell with no surfaces, whose plane is held at this strain from the same composition's stress-free wurtzite phase (positive is tensile). Its height is free. Values in r²SCAN, PBEsol and LDA are each relaxed again in that functional, on its own lattice. Gaps are between the last filled and the first empty level on four k-points that include Γ, after a search for lower electronic states, and HSE06's are on the r²SCAN+rVV10 structures. Optical permittivities and Born charges are by perturbation theory, on k-points that our DFT code refines. The ions' harmonic response, the stiffness and the Berry phases are by finite differences on the k-point (¼, ¼, ¼).", "definitions": "Permittivities are relative and at fixed strain, stiffnesses are at fixed field, and piezoelectric constants are the proper ones. All are those of one domain, with no part from moving walls, hopping defects or a change of phase. Axis 3 is c, from a cation to the anion that it bonds along c, and the tensors are averaged about it. d33f = e33/C33 and e31f = e31 − e33·C13/C33 are a clamped film's, kt² = e33²/(e33² + ε₀·ε33·C33), and the sound speed is the longitudinal one at open circuit. Stiffnesses are the slopes of the stress in the strained state, and C13 is that of σ3. The effective polar frequency is that at which one vibration with all the Born charges' strength would give the ions' part of the permittivity. The shifts are means along axis 3, for a field or a strain along it, and linearity is tested only there. Coordinations are Hoppe's effective ones.", "known_errors": ["Mean errors of r²SCAN+rVV10 against measurements at room temperature, with marks that were set beforehand: undoped wurtzites' stiffness, 5% on 15 values (mark 10%); undoped wurtzites' piezoelectric constants, 17% on 6 values (mark 20%); undoped wurtzites' static permittivity, 8% on 5 values (mark 15%); AlScN's stiffness, 5% on 14 values (mark 10%) and 8% on 6 changes with doping (mark 50%); AlScN's piezoelectric constants e, 10% on 11 values (mark 20%) and 22% on 2 changes with doping (mark 50%); AlScN's piezoelectric constants d, 13% on 7 values (mark 30%); d33 in wurtzite alloys other than AlScN, 57% on 4 values (mark 30%), which misses; their gain in d33, 37% on 6 changes with doping (mark 50%); AlN alloys' coupling, 36% on 7 values (mark 30%) and 65% on 2 changes with doping (mark 50%), which misses; AlN alloys' sound speed, 6% on 5 values (mark 7%) and 20% on 3 changes with doping (mark 50%); AlN alloys' static permittivity, 19% on 8 values (mark 20%); wurtzites' optical permittivity, 12% on 11 values (mark 10%) and 37% on 5 changes with doping (mark 50%), which misses.", "For AlN and its alloys alone, the sizes were off by these amounts: static permittivity −35 to +15% (9 values); constants e −13 to +24% (14 values); constants d −22 to +28% (9 values); coupling −4 to +94% (7 values); stiffness −16 to +14% (19 values); optical permittivity −6 to −3% (3 values).", "Most alloys' measured values are films' or resonators', and laboratories differ by up to about half, so that error may not all be the method's. Strained films, GaN's piezoelectric constants and hosts other than AlN, GaN and ZnO weren't checked against measurements.", "Against denser k-meshes, in three alloys, the semilocal permittivities, stiffnesses and e33 moved by 0.2% at most, and the shears' e by under 2%.", "In 8 polar cells VASP, along our DFT code's patterns of shifts, differed on average by 12.6% in the ions' part of ε33, 1.2% in e33 and 0.3% in C33.", "In 12 nitride alloys, the standard deviation between two or three quasi-random arrangements was 0 to 8% in e33, 1 to 12% in d33f and 0 to 5% in ε33."], "phases": {"wurtzite": {"static_permittivity_33": {"r²SCAN+rVV10": 10.92, "r²SCAN": 10.96, "PBEsol": 11.7, "LDA": 11.28}, "static_permittivity_11": {"r²SCAN+rVV10": 9.55, "r²SCAN": 9.61, "PBEsol": 10.18, "LDA": 9.86}, "optical_permittivity_33": {"r²SCAN+rVV10": 5.27, "r²SCAN": 5.26, "PBEsol": 5.82, "LDA": 5.64}, "optical_permittivity_11": {"r²SCAN+rVV10": 5.11, "r²SCAN": 5.1, "PBEsol": 5.59, "LDA": 5.44}, "e33_C_per_m2": {"r²SCAN+rVV10": 1.67, "r²SCAN": 1.61, "PBEsol": 1.66, "LDA": 1.72}, "e31_C_per_m2": {"r²SCAN+rVV10": -0.48, "r²SCAN": -0.45, "PBEsol": -0.49, "LDA": -0.52}, "e15_C_per_m2": {"r²SCAN+rVV10": -0.27, "r²SCAN": -0.25, "PBEsol": -0.28, "LDA": -0.3}, "d33f_pm_per_V": {"r²SCAN+rVV10": 5.8, "r²SCAN": 5.62, "PBEsol": 6.15, "LDA": 6.02}, "e31f_C_per_m2": {"r²SCAN+rVV10": -1.06, "r²SCAN": -1.0, "PBEsol": -1.08, "LDA": -1.13}, "thickness_coupling_kt2_percent": {"r²SCAN+rVV10": 9.1, "r²SCAN": 8.5, "PBEsol": 9.0, "LDA": 9.4}, "C33_GPa": {"r²SCAN+rVV10": 287, "r²SCAN": 287, "PBEsol": 271, "LDA": 286}, "C11_GPa": {"r²SCAN+rVV10": 299, "r²SCAN": 297, "PBEsol": 281, "LDA": 296}, "C12_GPa": {"r²SCAN+rVV10": 106, "r²SCAN": 103, "PBEsol": 101, "LDA": 108}, "C13_GPa": {"r²SCAN+rVV10": 100, "r²SCAN": 98, "PBEsol": 97, "LDA": 103}, "C44_GPa": {"r²SCAN+rVV10": 94, "r²SCAN": 94, "PBEsol": 87, "LDA": 90}, "sound_speed_along_c_km_per_s": {"r²SCAN+rVV10": 8.13, "r²SCAN": 8.12, "PBEsol": 7.91, "LDA": 8.04}, "gap_eV": {"r²SCAN+rVV10": 2.28, "r²SCAN": 2.29, "PBEsol": 1.8, "LDA": 1.98, "HSE06": 3.04}, "lattice_constants_A": {"r²SCAN+rVV10": [3.307, 5.157], "r²SCAN": [3.312, 5.168], "PBEsol": [3.311, 5.167], "LDA": [3.284, 5.126]}, "what_explains_them_in_r²SCAN+rVV10": {"c_over_a": 1.56, "mean_u": 0.3859, "least_and_most_buckling_of_a_column_A": [0.4, 0.71], "volume_per_cation_site_A3": 24.42, "density_g_per_cm3": 4.779, "by_element": {"Al": {"coordination": 4.0, "bond_A": 1.927, "bader_charge_e": 2.49, "born_charge_11_33_e": [2.59, 2.71], "shift_against_N_pm_per_MV_per_cm": 0.23, "shift_against_N_pm_per_percent_of_strain": 0.89}, "In": {"coordination": 4.0, "bond_A": 2.147, "bader_charge_e": 1.55, "born_charge_11_33_e": [2.72, 2.95], "shift_against_N_pm_per_MV_per_cm": 0.34, "shift_against_N_pm_per_percent_of_strain": 1.69}, "N": {"coordination": 3.7, "bond_A": 1.97, "bader_charge_e": -2.18, "born_charge_11_33_e": [-2.64, -2.79]}}, "mean_stress_in_the_plane_GPa": 7.3, "effective_polar_frequency_11_33_per_cm": [557, 523], "ions'_part_of_the_permittivity_33": {"linear": 5.65, "between fields of ±1 MV/cm": 5.64}, "with_the_ions_clamped": {"e33_C_per_m2": -0.5, "C33_GPa": 389}, "ions'_part_of_e33_C_per_m2": {"linear": 2.16, "between strains of ±0.5%": 2.17}}}}, "changes": {"from": "AlN with In on 33.3% of the cation sites, as a (0001) film at 0% biaxial strain", "the wurtzite phase's static permittivity along c": {"r²SCAN+rVV10": 0.49, "r²SCAN": 0.47, "PBEsol": 0.56, "LDA": 0.53, "methods_agree_on_the_sign": "yes"}, "the wurtzite phase's e33, in C/m²": {"r²SCAN+rVV10": 0.36, "r²SCAN": 0.35, "PBEsol": 0.36, "LDA": 0.37, "methods_agree_on_the_sign": "yes"}, "the wurtzite phase's d33 with its plane clamped, in pm/V": {"r²SCAN+rVV10": 1.87, "r²SCAN": 1.83, "PBEsol": 2.01, "LDA": 1.94, "methods_agree_on_the_sign": "yes"}, "the wurtzite phase's thickness coupling kt², in %": {"r²SCAN+rVV10": 3.8, "r²SCAN": 3.6, "PBEsol": 3.8, "LDA": 3.9, "methods_agree_on_the_sign": "yes"}, "the wurtzite phase's C33, in GPa": {"r²SCAN+rVV10": -46, "r²SCAN": -44, "PBEsol": -43, "LDA": -46, "methods_agree_on_the_sign": "yes"}}, "r²SCAN+rVV10_structure_of_the_wurtzite_phase": {"cell_A": [[9.92, 0.0, 0.0], [0.0, 11.454, 0.0], [0.0, 0.0, 10.315]], "fractional_positions": {"Al": "0.9976 0.0096 0.9985; 0.1628 0.2457 0.0004; 0.9967 0.1601 0.2486; 0.9932 0.0079 0.5015; 0.1545 0.2517 0.5014; 0.9944 0.1681 0.7497; 0.1588 0.4124 0.7517; 0.9945 0.6734 0.2616; 0.1573 0.9253 0.2537; 0.9908 0.4970 0.5102; 0.9928 0.6675 0.7437; 0.1568 0.9208 0.7509; 0.3315 0.1673 0.2577; 0.5064 0.4103 0.2531; 0.5100 0.2494 0.4913; 0.3373 0.4950 0.0028; 0.5041 0.7459 0.9962; 0.5074 0.9204 0.2575; 0.5139 0.7520 0.5064; 0.5072 0.9127 0.7451; 0.8327 0.2466 0.9938; 0.6710 0.1616 0.2586; 0.6743 0.9989 0.5009; 0.8337 0.2481 0.5044; 0.6744 0.1629 0.7410; 0.8322 0.4136 0.7468; 0.6623 0.4991 0.9957; 0.8378 0.9218 0.2594; 0.6748 0.5009 0.5062; 0.8310 0.7514 0.5057; 0.6736 0.6687 0.7473; 0.8380 0.9205 0.7424", "In": "0.1623 0.4107 0.2474; 0.9958 0.4935 0.9905; 0.1600 0.7538 0.0011; 0.1595 0.7554 0.4965; 0.3350 0.9957 0.0044; 0.5046 0.2527 0.0063; 0.3367 0.0012 0.4926; 0.3301 0.1652 0.7415; 0.5064 0.4145 0.7454; 0.3382 0.6717 0.2427; 0.3344 0.4944 0.4948; 0.3334 0.6710 0.7511; 0.6700 0.9994 0.9996; 0.8308 0.4106 0.2528; 0.8311 0.7553 0.9971; 0.6681 0.6684 0.2522", "N": "0.9961 0.0020 0.1882; 0.1630 0.2298 0.1870; 0.9940 0.1684 0.4379; 0.1438 0.4112 0.4534; 0.9989 0.0069 0.6871; 0.1458 0.2547 0.6862; 0.9985 0.1715 0.9383; 0.1810 0.4051 0.9408; 0.9960 0.5200 0.1956; 0.1497 0.7623 0.2125; 0.9800 0.6565 0.4463; 0.1455 0.9330 0.4340; 0.9966 0.4992 0.6980; 0.1471 0.7601 0.7042; 0.9961 0.6639 0.9222; 0.1490 0.9300 0.9342; 0.3356 0.0002 0.2185; 0.5037 0.2435 0.2160; 0.3300 0.1888 0.4430; 0.5236 0.4117 0.4392; 0.3329 0.9788 0.7011; 0.5181 0.2383 0.6751; 0.3220 0.1729 0.9478; 0.4998 0.4296 0.9493; 0.3491 0.4876 0.1896; 0.5066 0.7725 0.1773; 0.3528 0.6780 0.4523; 0.5221 0.9095 0.4409; 0.3157 0.4905 0.6994; 0.5193 0.7546 0.6889; 0.3440 0.6585 0.9626; 0.5030 0.8994 0.9275; 0.6705 0.0007 0.2098; 0.8324 0.2317 0.1827; 0.6737 0.1632 0.4438; 0.8317 0.4122 0.4616; 0.6705 0.9990 0.6887; 0.8342 0.2486 0.6898; 0.6787 0.1720 0.9248; 0.8133 0.4054 0.9341; 0.6536 0.4926 0.1798; 0.8470 0.7641 0.2053; 0.6708 0.6647 0.4597; 0.8364 0.9175 0.4473; 0.6846 0.5091 0.6888; 0.8336 0.7547 0.6920; 0.6559 0.6582 0.9346; 0.8510 0.9287 0.9252"}}, "run_times": ["one phase's search with PET-MAD, and its r²SCAN+rVV10 relaxations in our DFT code (96 atoms): 189 s on 4 vCPUs (AMD EPYC).", "one phase's search with PET-MAD, and its r²SCAN+rVV10 relaxations in our DFT code (96 atoms): 113 s on 8 vCPUs (AMD EPYC).", "one phase's r²SCAN+rVV10 relaxations in our DFT code as a clamped film, with starts and steps from PET-MAD (96 atoms): 149 s on 8 vCPUs (AMD EPYC).", "r²SCAN+rVV10 relaxations and responses to fields and strains, for 1 phase, in our DFT code (96 atoms): 55 s on one H200.", "the phases relaxed again in r²SCAN, in our DFT code, with steps from PET-MAD (96 atoms): 86 s on 8 vCPUs (AMD EPYC).", "r²SCAN relaxations and responses to fields and strains, for 1 phase, in our DFT code (96 atoms): 37 s on one H200.", "the phases relaxed again in PBEsol, in our DFT code, with steps from PET-MAD (96 atoms): 84 s on 8 vCPUs (AMD EPYC).", "PBEsol relaxations and responses to fields and strains, for 1 phase, in our DFT code (96 atoms): 34 s on one H200.", "the phases relaxed again in LDA, in our DFT code, with steps from PET-MAD (96 atoms): 89 s on 8 vCPUs (AMD EPYC).", "LDA relaxations and responses to fields and strains, for 1 phase, in our DFT code (96 atoms): 29 s on one H200.", "HSE06 single points in our DFT code, with a search for lower electronic states (96 atoms): 10 s on one H200."]}